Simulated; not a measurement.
{"formula": "Pt7Ge2B2", "space_group": "Cmmm", "property": "electric field gradients and quadrupole couplings", "method": {"name": "r²SCAN", "program": "dft", "known_error": "These runs use's own PAW data, which differ from the ground state's."}, "notes": ["The gradients are for atoms at rest. Vzz is the tensor's principal value of largest size. A coupling is the size of eQVzz/h, for the isotope's tabulated quadrupole moment Q (Stone, IAEA, INDC(NDS)-0833, 2021). A site's number counts its element's sites in the structure's order.", "Spin–orbit coupling is left out, which can move the gradients at and beside Pt. In our tests it moved some heavy elements' by next to nothing, and Bi's in Bi₂Se₃ by over half."], "caution": "Some of these results are doubtful; see the notes after them.", "values": {"sites": {"Pt1": {"Vzz_1e21_V_per_m2": -13.8, "asymmetry": 0.43, "Vzz_axis": "along b (towards a neighbouring B)"}, "Pt2": {"Vzz_1e21_V_per_m2": -7.03, "asymmetry": 0.59, "Vzz_axis": "along b"}, "Pt3": {"Vzz_1e21_V_per_m2": 12.4, "asymmetry": 0.02, "Vzz_axis": "at 66° to its shortest bond (to B)"}, "Ge": {"Vzz_1e21_V_per_m2": -7.32, "asymmetry": 0.17, "isotope": "73Ge", "quadrupole_coupling_size_MHz": 34.7, "highest_NQR_line_MHz": 5.77}, "B": {"Vzz_1e21_V_per_m2": -0.28, "asymmetry": 0.51, "isotope": "11B", "quadrupole_coupling_size_MHz": 0.273, "highest_NQR_line_MHz": 0.142}}}, "structure": {"cell": {"a": 7.377, "b": 7.98, "c": 5.459}, "sites": [["Pt", "2a", 0, 0, 0], ["Pt", "4l", 0, 0.5, 0.2512], ["Pt", "8m", 0.25, 0.25, 0.2414], ["Ge", "4h", 0.1753, 0, 0.5], ["B", "4i", 0, 0.2867, 0]], "relaxed_in": "r²SCAN", "starting_structure": "a calculated one from the Alexandria database"}, "ground_state": {"method": "r²SCAN", "program": "dft", "energy_above_hull_meV_per_atom": 75, "magnetic_order": "none"}, "notes_on_the_results": {"notes": ["At Pt2, a coarser mesh of k-points changes the gradient by 6%.", "By Löwdin's projections in the DFT code, Pt1's d orbitals hold 9.03 electrons, and dxy + dx²−y² − (dxz + dyz)/2 − dz² is +0.28, with z along the axis of Vzz; Pt2's d orbitals hold 8.88 electrons, and dxy + dx²−y² − (dxz + dyz)/2 − dz² is +0.14, with z along the axis of Vzz; Pt3's d orbitals hold 8.90 electrons, and dxy + dx²−y² − (dxz + dyz)/2 − dz² is −0.09, with z along the axis of Vzz. These counts move charge from anions to cations, so they compare only between sites with like neighbours, and to about 0.03 electron. A positive imbalance makes Vzz more positive, but uneven p orbitals, which aren't counted, often outweigh it.", "The gradient at Pt1, Pt2 and Pt3 is what is left of large parts that cancel.", "At Ge and B, a coarser mesh of k-points may change the gradient by up to a quarter, or by 0.04 × 10²¹ V/m² where it is small.", "We haven't compared a gradient at Pt1, Pt2 and Pt3 with measurement, so the known error doesn't cover it."]}, "run_times": {"this_property": ["r²SCAN single point with electric field gradients (11 atoms, 1,152 k-points): 70 s on 4 vCPUs (Intel Xeon).", "r²SCAN single point with electric field gradients on a coarser k-mesh as a check (11 atoms, 600 k-points): 44 s on 4 vCPUs (Intel Xeon).", "r²SCAN single point (11 atoms, 600 k-points): 43 s on 4 vCPUs (AMD EPYC).", "Together these used 10 vCPU-minutes."]}}